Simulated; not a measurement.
{"formula": "TlAl(SO4)2", "space_group": "P-3m1", "property": "surface energy and band edges", "of": {"face": "(0 1 -1 4)", "termination": "2 O, with O at 0.09 Å beneath it as cut"}, "method": {"name": "r²SCAN on a slab, with HSE06 for the band edges that are marked so", "program": "dft", "known_error": "In our tests on ten faces, ionisation energies were on average 0.4 eV off in HSE06 and 0.8 in r²SCAN, and up to 1.1 and 1.7 too low (MgO), and seven faces' affinities 0.3 and 0.4 eV off on average, and up to 0.9 and 1.2; the surface energy is untested."}, "notes": ["The band edges are the crystal's own, and leave out the face's states in the gap.", "The cut breaks 10.5 Tl–O (3.03 to 3.25 Å), 4.2 Al–O (1.87 Å) and 2.1 S–O (1.45 Å) bonds per nm², for the two new faces together.", "The slab is bare and stoichiometric. A learned potential (PET-OMat) chose its cut and starting positions, from which r²SCAN relaxed it, with its middle held. A reconstruction may have been missed.", "The remaining notes are on the crystal's structure and ground state.", "The gap in r²SCAN is typically 20 to 30% too narrow, by our tests.", "With spin–orbit coupling a gap in r²SCAN is usually too narrow, so it needn't be nearer the real one than the gap without."], "caution": "Some of these results are doubtful; see the notes after them.", "values": {"surface_energy_J_per_m2": 1.11, "ionisation_energy_eV": 7.0, "electron_affinity_eV": 1.38, "ionisation_energy_hse06_eV": 7.76, "electron_affinity_hse06_eV": 1.04, "gap_at_face_eV": 1.57, "filled_surface_states_above_valence_top_eV": 0.33, "empty_surface_states_below_conduction_bottom_eV": 3.71, "tensile_surface_stress_averaged_over_directions_N_per_m": 0.5, "outer_atoms_move_out_from_slab_middle_A": {"O": 0.52}}, "structure": {"cell": {"a": 4.992, "c": 8.017}, "sites": [["Tl", "1a", 0, 0, 0], ["Al", "1b", 0, 0, 0.5], ["S", "2d", "1/3", "2/3", 0.2977], ["O", "2d", "1/3", "2/3", 0.1168], ["O", "6i", 0.1727, 0.8273, 0.3596]], "relaxed_in": "r²SCAN", "starting_structure": "a calculated one from the Materials Cloud three-dimensional crystals database, as copied in the data set Massive Atomic Diversity", "slab": {"atoms": 108, "thickness_A": 16.4, "surface_cell": {"a": 4.99, "b": 19.06, "gamma": 90.0}}}, "ground_state": {"method": "r²SCAN", "program": "dft", "energy_above_hull_meV_per_atom": 36, "magnetic_order": "none"}, "notes_on_the_results": {"notes": ["Relaxing moves Tl atoms by up to 2.3 Å, so the values are of a face that has rearranged, and may no longer end as it was cut.", "Relaxed in a learned potential, the crystal itself gains a little by distorting, which may have lowered this surface energy by up to 0.08 J/m².", "The face's states suggest that broken S–O bonds are left dangling, and a face that rebonds can have a far lower energy and other band edges.", "The values leave out spin–orbit coupling, which takes the crystal's gap from 5.62 to 5.28 eV, and can move both band edges.", "Another cut of this face, which the learned potential puts about as low or lower, wasn't calculated to the end or failed a check.", "The remaining notes are on the crystal's structure and ground state.", "The crystal lies 36 meV per atom above another structure of this formula, one built by analogy with a form of RbAlS₂O₈, in space group P-3."]}, "run_times": {"this_property": ["The learned potential PET-OMat, first guess at the structure, which DFT may not use (12 atoms): 8 s on 4 vCPUs (Intel Xeon).", "The learned potential PET-OMat, screening and relaxations of candidate slabs, 4 runs (at most 128 atoms): from 5.4 min (1 face) to 24 min (13 faces) on 16 vCPUs (AMD EPYC), summing to 47 min.", "r²SCAN relaxation in a fixed cell, 4 runs (cell with vacuum): from 33 s (48 atoms, 8 k-points, 6 steps) to 2.5 min (72 atoms, 8 k-points, 10 steps) on 16 vCPUs, summing to 5.3 min.", "r²SCAN single point, 12 runs: from 13 s (72 atoms, 3 k-points, cell with vacuum) to 3.6 min (96 atoms, 44 k-points, cell with vacuum) on 16 vCPUs (AMD EPYC), summing to 14 min.", "r²SCAN single point, 3 runs (12 atoms): from 6 s (90 k-points) to 10 s (140 k-points) on 4 vCPUs (AMD EPYC), summing to 23 s.", "r²SCAN single point with band energies, 2 runs (10 k-points, cell with vacuum): 47 s (72 atoms, bands at 18 k-points) and 86 s (108 atoms, bands at 13 k-points) on 16 vCPUs (AMD EPYC).", "r²SCAN single point with band energies, 2 runs (12 atoms, bands at 1 k-point): 4 s (36 k-points) and 4 s (75 k-points) on 4 vCPUs (AMD EPYC).", "HSE06 single point with band energies (12 atoms, 36 k-points, bands at 3 k-points): 14 s on 16 vCPUs (Intel Xeon).", "HSE06 single point, 2 runs (cell with vacuum): 59 s (72 atoms, 3 k-points) and 65 s (48 atoms, 6 k-points) on 16 vCPUs (AMD EPYC).", "Together these used 19 vCPU-hours.", "These runs were for 4 cuts of its faces together."]}}